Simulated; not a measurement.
{"formula": "BaAu4Sb4", "space_group": "P4_2/n", "property": "Bader charges", "method": {"name": "r²SCAN+rVV10, with Bader's analysis of the density", "program": "our DFT code", "known_error": "In our tests on over 100 crystals, our DFT code's and VASP's mean charges of an element differed by 0.01 e in the median, and by about 0.3 e at most, in perchlorates, where our DFT code's match a calculation with all the electrons."}, "notes": ["A Bader charge is not an oxidation state: in a salt it's usually smaller, and in an alloy it also counts how the atoms share the space.", "Our own script averages the atoms' charges, and gives any maximum of the density on a bond between two like atoms of a non-metal or metalloid to those atoms.", "Electrons between the atoms, as in an electride, count as an atom's unless the density has a maximum there.", "The values leave out spin–orbit coupling."], "values": {"mean_charges_e": {"Ba": 1.37, "Au": -0.58, "Sb": 0.24}, "mean_basin_volumes_Å3": {"Ba": 28.9, "Au": 27.0, "Sb": 25.6}}, "structure": {"origin_choice": 2, "cell": {"a": 9.08, "c": 5.802}, "sites": [["Ba", "2a", 0.25, 0.25, 0.25], ["Au", "8g", 0.0389, 0.6193, 0.146], ["Sb", "8g", 0.0956, 0.6144, 0.6394]], "relaxed_in": "r²SCAN+rVV10", "starting_structure": "a calculated one from the Alexandria database"}, "ground_state": {"method": "r²SCAN+rVV10", "program": "our DFT code", "energy_above_hull_meV_per_atom": 108, "magnetic_order": "none"}, "run_times": {"this_property": ["Our DFT code, r²SCAN+rVV10 single point with Bader charges (18 atoms, 180 k-points): 31 s on 16 vCPUs (Intel Xeon)."]}}